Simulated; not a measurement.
{"formula": "NbNi12Zn3", "space_group": "P4/mmm", "property": "plasma frequency and Fermi velocity", "method": {"name": "r²SCAN", "program": "The DFT code and BoltzTraP2 26.3.1", "known_error": "In our tests on 28 metals, its plasma frequencies missed the measured ones by 13% in the median and were mostly too high, most of all in the magnets Fe and FeSn, at 1.7 and 2.6 times the measured."}, "notes": ["BoltzTraP2 interpolated the bands from 735 irreducible k-points. The sums over the Fermi surface are at 300 K, without spin–orbit coupling. The plasma frequency is Drude's, unscreened. All electrons are taken to have one mean free path λ, which isn't calculated. Correlations that make electrons heavier are left out.", "These are the figures of the magnetic order that is given, and can change much with that order.", "The remaining notes are on the crystal's structure and ground state.", "r²SCAN can give a metal moments that are too large, or that the real one lacks, and can choose the wrong order."], "caution": "The crystal's structure or ground state is in some doubt; see the notes after the results.", "values": {"plasma_frequency_eV": 3.22, "rms_fermi_velocity_1e5_m_per_s": 2.82, "resistivity_times_mean_free_path_1e-16_ohm_m2": 16.5, "lowest_plasma_frequency_eV": 2.33, "highest_plasma_frequency_eV": 3.58, "resistivity_times_mean_free_path_along_best_axis_1e-16_ohm_m2": 13.3, "resistivity_times_mean_free_path_along_worst_axis_1e-16_ohm_m2": 32.0, "spin_polarisation_of_current_percent": 19}, "structure": {"cell": {"a": 3.576, "c": 14.098}, "sites": [["Nb", "1a", 0, 0, 0], ["Ni", "1c", 0.5, 0.5, 0], ["Ni", "1d", 0.5, 0.5, 0.5], ["Ni", "2h", 0.5, 0.5, 0.2532], ["Ni", "4i", 0, 0.5, 0.1292], ["Ni", "4i", 0, 0.5, 0.3766], ["Zn", "1b", 0, 0, 0.5], ["Zn", "2g", 0, 0, 0.2546]], "relaxed_in": "r²SCAN", "starting_structure": "a calculated one from the Alexandria database"}, "ground_state": {"method": "r²SCAN", "program": "dft", "energy_above_hull_meV_per_atom": 14, "magnetic_order": "ferromagnetic", "kind_of_order_is_decided_in_this_method": false}, "notes_on_the_results": {"notes": ["The plasma frequency is 3.58 eV in the ab plane and 2.33 along c, with a root mean square of 3.22.", "The resistivity times λ is 13.3 × 10⁻¹⁶ Ω m² in the ab plane and 32.0 along c, with a harmonic mean of 16.5.", "The mean plasma frequency is 2.48 eV for the majority spin and 2.05 eV for the minority spin, which add in squares. In these sums the two spins have 0.09 and 0.47 states per eV and atom, with root-mean-square velocities of 5.55 and 1.96 × 10⁵ m/s. With one relaxation time, the current's spin polarisation is 19%, in favour of the majority spin.", "The remaining notes are on the crystal's structure and ground state.", "The magnetic order is undecided, since the lowest states are too close to rank with confidence."]}, "run_times": {"this_property": ["r²SCAN single point with band energies, 12 runs (16 atoms, 1,352 k-points, spin-polarised): from 38 s (bands at 160 k-points) to 2.5 min (bands at 245 k-points) on 16 vCPUs, summing to 15 min.", "BoltzTraP2, band interpolation and Boltzmann transport, 4 runs (16 atoms, 27 bands): from 8 s (128 irreducible k-points) to 12 s (735 irreducible k-points) on 4 vCPUs (Intel Xeon), summing to 38 s.", "Together these used 4.0 vCPU-hours."]}}